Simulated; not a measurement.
{"formula": "Ti2Cu3Ga3", "space_group": "Pmmm", "property": "electric field gradients and quadrupole couplings", "method": {"name": "r²SCAN", "program": "dft", "known_error": "In our tests on 74 crystals, 83 quadrupole couplings of various elements lay typically 10% from the measured ones, and within 25% four times in five, though small ones can be far off."}, "notes": ["The gradients are for atoms at rest. Vzz is the tensor's principal value of largest size. A coupling is the size of eQVzz/h, for the isotope's tabulated quadrupole moment Q (Stone, IAEA, INDC(NDS)-0833, 2021). A site's number counts its element's sites in the structure's order."], "caution": "Some of these results are doubtful; see the notes after them.", "values": {"sites": {"Ti": {"Vzz_1e21_V_per_m2": -0.45, "asymmetry": 0.68, "isotope": "49Ti", "quadrupole_coupling_size_MHz": 2.7, "highest_NQR_line_MHz": 0.55}, "Cu1": {"Vzz_1e21_V_per_m2": -1.57, "asymmetry": 0.78, "Vzz_axis": "along b", "isotope": "63Cu", "quadrupole_coupling_size_MHz": 8.34, "highest_NQR_line_MHz": 4.58}, "Cu2": {"Vzz_1e21_V_per_m2": 2.52, "asymmetry": 0.1, "Vzz_axis": "along c", "isotope": "63Cu", "quadrupole_coupling_size_MHz": 13.4, "highest_NQR_line_MHz": 6.71}, "Ga1": {"Vzz_1e21_V_per_m2": 6.52, "asymmetry": 0.1, "isotope": "69Ga", "quadrupole_coupling_size_MHz": 26.9, "highest_NQR_line_MHz": 13.5}, "Ga2": {"Vzz_1e21_V_per_m2": 8.28, "asymmetry": 0.09, "isotope": "69Ga", "quadrupole_coupling_size_MHz": 34.2, "highest_NQR_line_MHz": 17.1}, "Ga3": {"Vzz_1e21_V_per_m2": 8.23, "asymmetry": 0.06, "isotope": "69Ga", "quadrupole_coupling_size_MHz": 34.0, "highest_NQR_line_MHz": 17.0}}}, "structure": {"cell": {"a": 3.878, "b": 3.922, "c": 7.354}, "sites": [["Ti", "2q", 0, 0, 0.2517], ["Cu", "1e", 0, 0.5, 0], ["Cu", "2t", 0.5, 0.5, 0.2387], ["Ga", "1b", 0.5, 0, 0], ["Ga", "1d", 0.5, 0, 0.5], ["Ga", "1g", 0, 0.5, 0.5]], "relaxed_in": "r²SCAN", "starting_structure": "a calculated one from the Alexandria database"}, "ground_state": {"method": "r²SCAN", "program": "dft", "energy_above_hull_meV_per_atom": 63, "magnetic_order": "none"}, "notes_on_the_results": {"notes": ["By Löwdin's projections, Cu1's d orbitals hold 9.69 electrons, and dxy + dx²−y² − (dxz + dyz)/2 − dz² is +0.01, with z along the axis of Vzz; Cu2's d orbitals hold 9.69 electrons, and dxy + dx²−y² − (dxz + dyz)/2 − dz² is −0.02, with z along the axis of Vzz. These counts move charge from anions to cations, so they compare only between sites with like neighbours, and to about 0.03 electron. A positive imbalance makes Vzz more positive, but uneven p orbitals, which aren't counted, often outweigh it.", "At Ti, Ga1, Ga2 and Ga3, a coarser mesh of k-points may change the gradient by up to a quarter, or by 0.04 × 10²¹ V/m² where it is small."]}, "run_times": {"this_property": ["r²SCAN single point with electric field gradients, 2 runs (8 atoms): 16 s (1,536 k-points) and 31 s (3,360 k-points) on 16 vCPUs.", "r²SCAN single point (8 atoms, 800 k-points): 40 s on 4 vCPUs (AMD EPYC).", "Together these used 15 vCPU-minutes."]}}